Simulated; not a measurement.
{"formula": "ZnAl2O4", "space_group": "Fd-3m", "property": "the elastic constants, and the bulk, shear and Young's moduli", "method": {"name": "small strains, starting from the crystal as relaxed in revTPSS", "program": "VASP 6.6.1", "run_in": "revTPSS", "as_run": ["VASP strained the relaxed crystal, in revTPSS."], "in_general": "The cell is strained slightly along each independent direction, its atoms are relaxed, and the elastic constants are read from the stresses, in the ground state's own method and magnetic order. The moduli are Hill's means for a dense polycrystal at 0 K. They say how a perfect crystal gives at first, and nothing of when it yields or breaks. Our DFT code, VASP or ABINIT gives the forces and stresses, and our own scripts fit the constants to them. Outside our DFT code they also relax the atoms, and they correct VASP's stress for its cutoff."}, "notes": ["VASP strained the relaxed crystal, in revTPSS."], "structure": {"origin_choice": 2, "cell": {"a": 8.122}, "sites": [["Zn", "8a", 0.125, 0.125, 0.125], ["Al", "16d", 0.5, 0.5, 0.5], ["O", "32e", 0.2643, 0.2643, 0.2643]], "relaxed_in": "revTPSS", "starting_structure": "a measured one from the Crystallography Open Database"}, "values": {"bulk_modulus_in_GPa": 200, "shear_modulus_in_GPa": 99, "Young's_modulus_in_GPa": 256}, "notes_on_the_results": {"notes": ["Elastic constants in GPa (atoms relaxed under strains of about 1%): C₁₁ = 284, C₁₂ = 158, C₄₄ = 135.", "A polycrystal, by Hill's mean: bulk modulus 200 GPa, shear modulus 99.4 GPa, Young's modulus 256 GPa, Poisson's ratio 0.29."]}, "run_times": {"this_calculation": ["The learned potential PET-OMat, finite-difference Hessian to precondition DFT's relaxation, 3 runs (14 atoms): 9 to 10 s each on 4 vCPUs (AMD EPYC), summing to 28 s.", "VASP, revTPSS relaxation in a fixed cell for the elastic constants, 2 runs (14 atoms, 5×5×5 k-mesh, 3 steps): 2.9 to 5.3 min each on 16 vCPUs (AMD EPYC).", "VASP, revTPSS relaxation in a fixed cell for the elastic constants (14 atoms, 5×5×5 k-mesh, 2 steps): 3.6 min on 4 vCPUs (Intel Xeon).", "Together these used 2.5 vCPU-hours."]}}